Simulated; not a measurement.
{"material": "amorphous SiO₂/largely crystalline HfO₂ with an oxide layer of 50% P and 50% V, at 10.9×10¹⁴ cations/cm²", "family": "thinner and thicker dipole layers between amorphous silica and largely crystalline hafnia", "design": {"dopant": "P", "codopant": "V", "share": 50, "cations": 12}, "added_cations_1e14_per_cm2": {"P": 5.44, "V": 5.44}, "method": "Learned potentials made this structure. NEP89 quenched the two films, and PET-MAD relaxed them, and then, with every mass set to 25 u, melted the middle of the stack at 5000 K, held it at 3200 K for 4.5 ps, cooled it to 1400 K in 9 ps and then to 100 K, and relaxed it. r²SCAN at 500 eV (PAW, Γ point, dipole correction) then relaxed it for up to 12 steps, towards 0.12 eV/Å. Atoms tagged 0 stayed where the potentials put them, and those tagged 2 moved as one body. The undoped stacks' and crystalline oxides' values were calculated beforehand in the DFT code, with the same PAW files. A threshold shift is the vacuum step of a blank, which is the same stack with a layer of HfO₂, less this stack's. In trials with P alone, at eight cations a cell, no chain of bonds joined the silica to the hafnia in 3 of 16 cells. The shift of such a cell is that of two separate faces with the oxide between them, and not of a bonded gate stack. The blank's layer has as many cations as this one. What HSE06 adds to the blank is taken from a blank with eight. No cell was tested for whether bonds still join the silica to the hafnia.", "check_against_measurements": "At this dose the method failed its check. With La, Al and Y, mean shifts from the blank were 0.37 V off, where predicting no shift gives 0.29, though the three came out in the measured order. From the stack with no layer, which wasn't the check's zero, they were 0.20 V off. The measured values were interpolated or scaled from other doses, and the other elements and quantities are unchecked at this one. No measured shift was compared for P. No measured shift was compared for V.", "limits": "There is no silicon channel, gate metal or fixed charge, and the layer was put at the interface by hand. The potentials have no explicit long-range electrostatics. PET-MAD's energies favour large dipoles more than r²SCAN's do, so it probably exaggerates differences between layers. The slab's free faces can set its gap. The melt's height is fixed by an assumed volume for each oxide, which the added thickness mostly repeats.", "note": "This is one small glass. Its step scatters from glass to glass by 0.6 to 1.2 V, depending on the layer, so only the mean of many is a prediction. A state's shares are as the DFT code divides it among the atoms, and another division would give other shares.", "zero_of_the_shifts": "The blank only adds HfO₂ to HfO₂, which should shift nothing, yet its vacuum step lies 0.41 ± 0.05 V from that of the stack with no layer, for an unknown cause. So the zero of these shifts is unsure by about that much, and those from the blank were mostly more negative than the measured ones.", "r2SCAN": {"vacuum_step_hafnia_less_silica_eV": -0.36, "slab_gap_eV": 0.615, "highest_filled_state_shares": {"O": 0.95, "Si": 0.0, "Hf": 0.01, "P": 0.03, "V": 0.01}, "lowest_empty_state_shares": {"O": 0.28, "Si": 0.01, "Hf": 0.0, "P": 0.01, "V": 0.7}, "threshold_shift_V": 0.266, "largest_force_left_eV_per_angstrom": 0.1, "dopants": {"P": {"effective_coordination_number": 3.78, "oxygen_bond_angstrom": 1.535, "share_of_its_oxygens_on_Si": 0.09, "share_of_its_oxygens_on_Hf": 0.39}, "V": {"effective_coordination_number": 4.12, "oxygen_bond_angstrom": 1.75, "share_of_its_oxygens_on_Si": 0.2, "share_of_its_oxygens_on_Hf": 0.44}}, "Si_O_Si_bridges": 43, "oxygens_on_one_Si": 10, "O_O_bonds": 0}, "HSE06_on_that_structure": {"vacuum_step_hafnia_less_silica_eV": -0.414, "slab_gap_eV": 1.681}, "structure_from_the_learned_potentials": {"cell_angstrom": [10.5, 10.5, 32.0], "elements": "O O O O Si O O Si O O O Si O O Si O O Si O O O O O O O O O O Si O Si O Si O O Si O Si O O O O Si O Si O O Si O O Si Si Si O O Si O O O O O Si Si O Si Si O Si Si Si O O O O O O O O O O O Hf Hf O Hf Hf O O O O O O O O O O O O O Hf O Hf O Hf O O O Hf O O O O Hf O O O O O Hf O Hf O Hf Hf Hf Hf Hf Hf Hf Hf O O O Hf Hf O O Hf O O O Hf O Hf O O P O O O O O V O O O V O P P O O O O V O O O P O O O P O O V O O V O O O O P V O", "tags": "101111010100111100110011010010011000100010010101010101110000000101001001112111112221212111222121222222121211122211112212112111112122122222221112111111111111111111111111111111111111111111", "positions_angstrom": [[2.743, 3.318, 11.632], [8.316, 8.392, 5.448], [7.687, 2.996, 11.875], [2.613, 4.115, 14.364], [2.879, 2.012, 10.674], [9.014, 5.454, 12.712], [6.318, 6.711, 5.269], [8.132, 2.279, 10.461], [1.421, 1.264, 5.523], [6.81, 1.429, 9.832], [6.534, 1.057, 5.948], [5.37, 5.598, 5.961], [4.834, 9.804, 10.306], [4.3, 5.219, 9.711], [8.557, 8.539, 11.482], [1.544, 2.092, 9.741], [9.181, 1.003, 5.589], [1.27, 0.757, 8.82], [8.414, 9.796, 12.434], [0.469, 10.385, 12.414], [0.269, 9.429, 5.724], [5.67, 9.144, 5.756], [7.522, 7.381, 11.863], [3.459, 7.59, 9.054], [2.613, 5.385, 7.564], [6.58, 5.197, 11.107], [7.86, 4.992, 8.125], [8.038, 2.604, 7.306], [5.077, 5.775, 11.039], [3.978, 0.631, 5.724], [2.709, 4.539, 6.18], [9.031, 5.992, 10.203], [3.951, 8.425, 10.413], [3.137, 3.019, 6.477], [5.168, 0.045, 8.021], [8.206, 8.943, 8.348], [1.138, 10.026, 9.839], [0.126, 0.5, 6.107], [1.202, 4.577, 5.588], [2.591, 0.856, 7.893], [4.28, 1.881, 9.882], [9.595, 8.329, 7.77], [6.825, 8.054, 6.031], [4.939, 7.367, 11.135], [2.78, 1.459, 6.392], [2.731, 0.746, 11.647], [8.992, 4.563, 5.786], [7.997, 5.884, 11.499], [10.44, 6.802, 5.795], [9.273, 1.186, 10.863], [10.389, 5.257, 6.268], [1.69, 10.03, 11.394], [3.793, 6.082, 8.405], [10.06, 7.88, 11.782], [9.005, 3.451, 9.693], [9.456, 0.517, 12.346], [3.939, 5.173, 5.292], [8.042, 10.459, 7.783], [7.034, 8.044, 7.659], [0.086, 0.824, 7.719], [4.993, 6.322, 7.362], [9.786, 8.22, 6.154], [7.77, 4.099, 6.776], [8.284, 8.942, 9.937], [9.235, 4.966, 8.995], [5.347, 0.675, 9.537], [6.305, 4.276, 6.117], [5.329, 0.082, 6.398], [2.523, 8.688, 18.836], [7.97, 1.132, 6.671], [10.423, 5.112, 7.903], [2.639, 8.698, 11.394], [5.49, 5.9, 19.584], [0.341, 9.36, 20.656], [5.78, 7.058, 26.677], [9.719, 7.085, 23.04], [8.996, 0.504, 20.212], [9.238, 3.838, 22.762], [7.161, 9.133, 19.238], [3.36, 5.435, 21.668], [8.543, 1.807, 24.914], [1.823, 8.804, 26.303], [4.409, 0.055, 25.204], [9.132, 7.526, 19.999], [9.656, 3.557, 25.204], [8.882, 5.588, 21.888], [5.821, 5.302, 24.721], [1.876, 7.515, 22.753], [6.042, 3.979, 21.118], [0.247, 5.676, 20.974], [8.222, 7.053, 26.729], [2.97, 0.055, 26.727], [3.294, 5.305, 24.915], [2.824, 8.628, 20.408], [0.529, 7.057, 26.675], [4.748, 3.501, 23.205], [5.78, 3.554, 26.678], [0.572, 8.803, 24.718], [2.971, 3.554, 26.731], [1.822, 5.304, 26.303], [8.222, 0.054, 26.727], [7.075, 8.804, 26.304], [1.377, 7.599, 18.483], [1.823, 1.803, 26.303], [4.628, 7.236, 23.145], [0.571, 5.305, 24.717], [1.616, 3.587, 22.957], [3.416, 8.749, 22.218], [7.024, 6.44, 22.371], [3.293, 1.806, 24.914], [8.545, 8.804, 24.914], [8.542, 5.306, 24.913], [0.285, 8.915, 22.642], [9.822, 0.176, 23.083], [8.223, 7.828, 15.438], [5.364, 8.39, 21.02], [8.221, 3.556, 26.73], [5.821, 1.797, 24.721], [1.596, 5.463, 22.482], [0.57, 1.796, 24.719], [5.612, 7.821, 18.945], [8.07, 9.099, 21.772], [7.073, 1.803, 26.305], [6.42, 8.383, 22.662], [2.696, 1.675, 17.807], [5.152, 5.27, 22.432], [5.418, 1.663, 22.434], [1.887, 1.667, 22.632], [4.408, 3.556, 25.207], [9.217, 1.914, 21.766], [2.971, 7.054, 26.728], [5.821, 8.803, 24.72], [4.865, 10.229, 23.028], [9.659, 0.056, 25.202], [7.074, 5.305, 26.305], [3.293, 8.805, 24.914], [0.53, 3.557, 26.673], [4.408, 7.057, 25.204], [5.781, 0.056, 26.676], [0.53, 0.055, 26.675], [6.065, 10.113, 15.731], [10.419, 6.357, 18.88], [5.857, 0.518, 18.064], [9.659, 7.056, 25.202], [3.932, 0.82, 16.526], [2.876, 5.857, 16.229], [5.513, 0.732, 16.46], [6.381, 1.324, 13.225], [7.448, 5.469, 15.747], [7.374, 1.675, 22.252], [5.627, 0.769, 20.506], [9.488, 3.042, 20.044], [2.762, 4.612, 12.725], [2.02, 10.078, 22.831], [3.535, 1.74, 21.727], [0.699, 1.414, 21.098], [6.46, 3.985, 16.004], [6.659, 2.628, 19.165], [5.613, 1.535, 19.225], [3.281, 4.521, 15.811], [6.026, 2.175, 16.23], [9.882, 9.796, 18.406], [8.042, 5.174, 19.939], [6.27, 4.381, 17.614], [10.453, 6.511, 12.834], [0.392, 4.429, 18.514], [0.208, 6.946, 14.308], [4.186, 2.144, 18.975], [10.032, 3.13, 18.598], [2.027, 10.284, 18.581], [4.805, 4.394, 15.411], [9.102, 6.438, 17.4], [7.488, 2.278, 13.315], [8.974, 1.607, 13.463], [9.047, 2.983, 17.516], [0.237, 0.16, 19.493], [7.405, 3.389, 14.365], [4.298, 5.282, 12.418], [6.55, 4.516, 19.547], [0.669, 1.935, 18.485], [2.819, 3.347, 16.691], [1.498, 5.662, 12.291], [6.724, 7.172, 17.437], [7.908, 6.839, 16.466], [8.556, 9.18, 20.101], [3.95, 8.429, 18.127]]}, "structure_after_r2SCAN": {"cell_angstrom": [10.5, 10.5, 32.0], "elements": "O O O O Si O O Si O O O Si O O Si O O Si O O O O O O O O O O Si O Si O Si O O Si O Si O O O O Si O Si O O Si O O Si Si Si O O Si O O O O O Si Si O Si Si O Si Si Si O O O O O O O O O O O Hf Hf O Hf Hf O O O O O O O O O O O O O Hf O Hf O Hf O O O Hf O O O O Hf O O O O O Hf O Hf O Hf Hf Hf Hf Hf Hf Hf Hf O O O Hf Hf O O Hf O O O Hf O Hf O O P O O O O O V O O O V O P P O O O O V O O O P O O O P O O V O O V O O O O P V O", "tags": "101111010100111100110011010010011000100010010101010101110000000101001001112111112221212111222121222222121211122211112212112111112122122222221112111111111111111111111111111111111111111111", "positions_angstrom": [[2.885, 3.224, 11.699], [8.316, 8.392, 5.448], [7.784, 2.986, 11.759], [2.732, 4.177, 14.365], [2.924, 1.953, 10.693], [9.061, 5.378, 12.726], [6.318, 6.711, 5.269], [8.192, 2.237, 10.363], [1.421, 1.264, 5.523], [6.847, 1.416, 9.763], [6.534, 1.057, 5.948], [5.37, 5.598, 5.961], [4.873, 9.785, 10.29], [4.313, 5.201, 9.693], [8.592, 8.452, 11.475], [1.572, 2.062, 9.781], [9.181, 1.003, 5.589], [1.27, 0.757, 8.82], [8.46, 9.726, 12.4], [0.498, 10.335, 12.353], [0.269, 9.429, 5.724], [5.67, 9.144, 5.756], [7.561, 7.309, 11.896], [3.471, 7.585, 9.039], [2.613, 5.385, 7.564], [6.601, 5.149, 11.1], [7.86, 4.992, 8.125], [8.038, 2.604, 7.306], [5.115, 5.758, 11.004], [3.978, 0.631, 5.724], [2.709, 4.539, 6.18], [9.049, 5.939, 10.235], [3.997, 8.407, 10.39], [3.137, 3.019, 6.477], [5.168, 0.045, 8.021], [8.206, 8.943, 8.348], [1.184, 9.994, 9.804], [0.126, 0.5, 6.107], [1.202, 4.577, 5.588], [2.591, 0.856, 7.893], [4.312, 1.855, 9.881], [9.595, 8.329, 7.77], [6.825, 8.054, 6.031], [5.019, 7.351, 11.063], [2.78, 1.459, 6.392], [2.78, 0.667, 11.632], [8.992, 4.563, 5.786], [8.02, 5.807, 11.537], [10.44, 6.802, 5.795], [9.298, 1.105, 10.77], [10.389, 5.257, 6.268], [1.732, 9.966, 11.361], [3.793, 6.082, 8.405], [10.099, 7.804, 11.77], [9.068, 3.409, 9.608], [9.486, 0.449, 12.264], [3.939, 5.173, 5.292], [8.042, 10.459, 7.783], [7.034, 8.044, 7.659], [0.086, 0.824, 7.719], [4.993, 6.322, 7.362], [9.786, 8.22, 6.154], [7.77, 4.099, 6.776], [8.279, 8.873, 9.936], [9.235, 4.966, 8.995], [5.381, 0.66, 9.531], [6.305, 4.276, 6.117], [5.329, 0.082, 6.398], [3.168, 8.304, 18.651], [7.97, 1.132, 6.671], [10.423, 5.112, 7.903], [2.678, 8.638, 11.363], [6.086, 5.545, 19.808], [1.061, 8.923, 20.462], [6.498, 6.703, 26.459], [10.427, 6.653, 22.814], [9.627, 0.109, 20.022], [9.824, 3.446, 22.553], [7.711, 8.813, 19.039], [3.93, 5.062, 21.462], [9.261, 1.452, 24.696], [2.541, 8.449, 26.085], [5.127, -0.3, 24.986], [9.727, 7.144, 19.642], [10.374, 3.202, 24.986], [9.497, 5.188, 21.677], [6.539, 4.947, 24.503], [2.556, 7.162, 22.523], [6.783, 3.45, 20.972], [0.836, 5.31, 20.718], [8.94, 6.698, 26.511], [3.688, -0.3, 26.51], [4.012, 4.95, 24.697], [3.575, 8.264, 20.202], [1.247, 6.702, 26.457], [5.429, 3.202, 22.971], [6.498, 3.199, 26.46], [1.29, 8.448, 24.5], [3.688, 3.199, 26.513], [2.54, 4.949, 26.085], [8.939, -0.301, 26.509], [7.793, 8.449, 26.086], [2.012, 7.224, 18.343], [2.541, 1.448, 26.085], [5.326, 6.88, 22.913], [1.289, 4.95, 24.499], [2.158, 3.215, 22.672], [4.108, 8.417, 22.046], [7.697, 6.094, 22.136], [4.011, 1.451, 24.696], [9.263, 8.449, 24.696], [9.26, 4.951, 24.695], [0.958, 8.521, 22.431], [10.526, -0.179, 22.865], [8.543, 7.456, 15.394], [6.06, 8.13, 20.882], [8.939, 3.201, 26.513], [6.539, 1.442, 24.503], [2.169, 5.112, 22.266], [1.288, 1.441, 24.501], [6.164, 7.438, 18.937], [8.814, 8.667, 21.53], [7.791, 1.448, 26.087], [7.165, 8.045, 22.485], [3.171, 1.263, 17.612], [5.768, 4.954, 22.079], [6.07, 1.36, 22.217], [2.512, 1.291, 22.418], [5.126, 3.201, 24.989], [9.836, 1.505, 21.605], [3.688, 6.699, 26.51], [6.539, 8.448, 24.503], [5.535, 9.906, 22.839], [10.377, -0.299, 24.984], [7.791, 4.95, 26.087], [4.011, 8.45, 24.696], [1.248, 3.202, 26.455], [5.126, 6.702, 24.986], [6.499, -0.299, 26.459], [1.247, -0.3, 26.457], [6.615, 10.041, 15.344], [11.071, 5.948, 18.646], [6.361, 0.19, 17.784], [10.377, 6.7, 24.984], [4.381, 0.408, 16.299], [3.04, 5.482, 16.506], [5.948, 0.48, 16.216], [6.418, 1.249, 12.926], [7.86, 5.091, 15.723], [8.023, 1.119, 22.056], [6.217, 0.483, 20.249], [10.056, 2.642, 19.871], [2.825, 4.577, 12.714], [2.686, 9.717, 22.62], [4.17, 1.395, 21.544], [1.337, 0.992, 20.851], [6.646, 3.798, 15.94], [7.168, 2.314, 18.832], [6.129, 1.209, 18.955], [3.511, 4.279, 15.832], [6.278, 2.006, 16.12], [10.454, 9.332, 18.286], [8.645, 4.775, 19.694], [6.453, 4.178, 17.556], [10.527, 6.4, 12.765], [0.961, 3.99, 18.313], [0.405, 6.798, 14.22], [4.687, 1.788, 18.727], [10.566, 2.718, 18.41], [2.633, 9.885, 18.389], [4.997, 4.308, 15.339], [9.744, 6.014, 17.133], [7.509, 2.201, 13.145], [8.988, 1.547, 13.356], [9.549, 2.61, 17.357], [0.843, -0.249, 19.363], [7.383, 3.287, 14.186], [4.318, 5.311, 12.386], [7.13, 4.124, 19.426], [1.169, 1.497, 18.262], [3.171, 2.924, 16.45], [1.517, 5.512, 12.146], [7.36, 6.69, 17.538], [8.423, 6.423, 16.426], [9.167, 8.783, 19.796], [4.593, 8.023, 17.921]]}, "run_times": ["melt and quench of 2 cells with the learned potential PET-MAD, 64 runs (186 atoms): 2,482 to 6,458 s each on 4 vCPUs (AMD EPYC, Intel Xeon).", "r²SCAN relaxation, 127 runs (186 atoms): 178 to 1,046 s each on 16 vCPUs (AMD EPYC, Intel Xeon).", "HSE06 single point, 4 runs (186 atoms): 775 to 1,343 s each on 16 vCPUs (AMD EPYC, Intel Xeon)."]}